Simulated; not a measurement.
{"formula": "Ca2Ta2O7", "space_group": "Cmcm", "property": "lattice thermal conductivity", "of": {"temperature_K": 300}, "method": {"name": "harmonic phonons by finite displacements in r²SCAN", "program": "Our DFT code for the forces and phonopy 4.13 for the interpolation, with our own scripts for the force constants and sums", "known_error": "In our tests of r²SCAN, 11 of 136 crystals with a measured structure had an imaginary mode, and in 7 crystals whose lowest mode was at 20i to 73i cm⁻¹, VASP's lay within 9 cm⁻¹ of it."}, "notes": ["Wavevectors q are in the reciprocal axes of the conventional cell.", "The values leave out spin–orbit coupling.", "The remaining notes are on the crystal's structure and ground state.", "In a wide-gap oxide of Ti, V, Nb, Ta, Mo or W, the gap in r²SCAN is typically 0 to 15% below the measured edge of absorption, by our tests."], "caution": "Some of these results are doubtful; see the notes after them.", "structure": {"cell": {"a": 3.892, "b": 27.05, "c": 5.585}, "sites": [["Ca", "4c", 0, 0.2808, 0.25], ["Ca", "4c", 0, 0.5566, 0.25], ["Ta", "4c", 0, 0.1603, 0.25], ["Ta", "4c", 0, 0.9457, 0.25], ["O", "4a", 0, 0, 0], ["O", "4c", 0, 0.454, 0.25], ["O", "4c", 0, 0.6485, 0.25], ["O", "8f", 0, 0.099, 0.0142], ["O", "8f", 0, 0.2079, 0.0048]], "relaxed_in": "r²SCAN", "starting_structure": "a guess, made by putting other elements into another crystal's structure, and relaxing or resizing it with learned potentials"}, "values": {"conductivity_W_per_m_K": null}, "ground_state": {"method": "r²SCAN", "program": "our DFT code", "energy_above_hull_meV_per_atom": 36, "magnetic_order": "none"}, "notes_on_the_results": {"notes": ["No conductivity was calculated, since the Boltzmann equation needs every phonon to be real.", "There are imaginary modes at 4 of the 6 wavevectors that were calculated. The lowest calculated mode is 182i cm⁻¹ at q = (1/2, 1/2, 0). It has 100% of its kinetic energy on O. O moves furthest. So the crystal would distort at 0 K, unless zero-point motion prevents it. Heat can make such a structure stable, which harmonic phonons can't show.", "The remaining notes are on the crystal's structure and ground state.", "The crystal lies 36 meV per atom above another structure of this formula, one built by analogy with a form of Ca₂Nb₂O₇, in space group P2_1.", "Another structure of this formula, a measured one (COD 1001177) in space group Fd-3m, lies 21 meV per atom below the crystal."]}, "run_times": {"this_property": ["Our DFT code, r²SCAN single point (22 atoms, 120 k-points): 38 s on 4 vCPUs (Intel Xeon).", "Our DFT code, r²SCAN single point, 97 runs: from 10 s (22 atoms, 120 k-points) to 92 s (44 atoms, 60 k-points) on 16 vCPUs, summing to 56 min.", "Our DFT code, r²SCAN DFPT permittivity and Born charges with their ground state (22 atoms, 40 k-points, further k-points of its own for the field's response): 35 s on 16 vCPUs (Intel Xeon).", "phonopy, phonon spectrum and thermal properties from given force constants (22 atoms): 6 s on 4 vCPUs (AMD EPYC).", "phonopy, phonon density of states from given force constants (22 atoms): 3 s on 4 vCPUs (AMD EPYC).", "Together these used 15 vCPU-hours."]}}